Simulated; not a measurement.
{"formula": "Nb", "space_group": "Im-3m", "property": "Bader charges", "method": {"name": "r²SCAN, with Bader's analysis of the density", "program": "our DFT code", "known_error": "In our tests on over 100 crystals, our DFT code's and VASP's mean charges of an element differed by 0.01 e in the median, and by about 0.3 e at most, in perchlorates, where our DFT code's match a calculation with all the electrons."}, "notes": ["A Bader charge is not an oxidation state: in a salt it's usually smaller, and in an alloy it also counts how the atoms share the space.", "Our own script averages the atoms' charges, and gives any maximum of the density on a bond between two like atoms of a non-metal or metalloid to those atoms.", "Electrons between the atoms, as in an electride, count as an atom's unless the density has a maximum there."], "values": {"mean_charges_e": {"Nb": 0.0}, "mean_basin_volumes_Å3": {"Nb": 18.0}}, "structure": {"cell": {"a": 3.302}, "sites": [["Nb", "2a", 0, 0, 0]], "relaxed_in": "r²SCAN", "starting_structure": "a calculated one from the Open Quantum Materials Database"}, "ground_state": {"method": "r²SCAN", "program": "our DFT code", "energy_above_hull_meV_per_atom": 0, "magnetic_order": "none"}, "notes_on_the_results": {"notes": ["The remaining notes are on the crystal's structure and ground state.", "The crystal's relaxation began in space group R-3m with 1 atom in the primitive cell, and ended within 0.03 Å of the higher symmetry of space group Im-3m."]}, "run_times": {"this_property": ["Our DFT code, r²SCAN single point with Bader charges (1 atom, 23×23×23 k-mesh): 11 s on 4 vCPUs (Intel Xeon)."]}}